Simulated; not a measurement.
{"formula": "BaV3(BO3)4", "space_group": "P1", "property": "relaxed structure and formation energy", "method": {"name": "r²SCAN+U (U = 1 eV on V)", "program": "dft", "known_error": "On oxides and halides with a U in our tests, it missed measured formation enthalpies by 0.03 eV per atom and volumes by 1% on average. Its competing phases and elements may have used any of our builds. Put on one zero, their energies agreed within 0.13 meV per atom in nine of ten, but about one magnetic run in fifty ended in another state."}, "notes": ["A learned potential took the relaxation's first steps, and DFT finished it. No distortion of lower symmetry was looked for, except any that an order of spins or orbitals brings, so the crystal may be unstable against one.", "The hull is built from a list of measured and predicted phases of these elements, in the same method. Most of those were relaxed by a learned potential and then loosely by DFT, which in a few left the potential's cell as it was.", "The energies of the metals with a U, and of O₂, F₂ and Cl₂, each have a shift that is fitted to measured formation enthalpies.", "A label such as V1 counts that element's sites, in the structure's order.", "The formation energy is relative to bcc Ba, V's fitted energy, α-rhombohedral B and O₂'s fitted energy.", "Our list of phases has no other structure of this formula, so none was compared.", "In our tests on oxides, the gap in r²SCAN with a U missed measured ones by 0.5 eV on average, and was about as often too wide as too narrow.", "r²SCAN+U can choose the wrong magnetic order, or give one to a crystal that really has none.", "With a U, an order of the d orbitals can distort a crystal far more than it really does."], "caution": "Some of these results are doubtful; see the notes after them.", "values": {"formation_energy_eV_per_atom": -2.68, "energy_above_hull_meV_per_atom": 73, "band_gap_eV": 0.28, "gap_is_direct": false, "least_direct_gap_eV": 0.3, "density_g_per_cm3": 4.16, "volume_Å3_per_atom": 10.49, "magnetic_order": "ferromagnetic", "kind_of_order_is_decided_in_this_method": true, "net_moment_μB_per_formula_unit": 5.0, "dimensions_of_bonding": 3, "is_polar": true, "nearest_neighbours_Å": {"B–O": 1.33, "V–O": 1.82, "Ba–O": 2.57}, "neighbours": {"Ba": "11 O (6 at 2.57 to 2.64 and 5 at 3.09 to 3.22 Å) [1 more O at 3.29 Å]", "V1 and V3": "6 O at 1.89 to 2.13 Å [VO₆ octahedron, uneven bonds, angles 77 to 97°]", "V2": "6 O at 1.82 to 2.13 Å [VO₆ octahedron, uneven bonds, angles 78 to 98°]", "B1, B2, B3 and B4": "3 O at 1.33 to 1.41 Å", "O1, O3, O5, O8, O10 and O12": "1 B at 1.33 to 1.39 Å, 1 V at 1.82 to 1.96 Å (B–O–V 140 to 146°) and 1 Ba at 2.57 to 2.64 Å", "O2, O4, O6, O7 and O9": "1 B at 1.37 to 1.41 Å and 2 V at 1.95 to 2.13 Å", "O11": "1 B at 1.40 Å, 2 V at 2.02 and 2.13 Å and 1 Ba at 3.09 Å"}, "shortest_distances_of_other_pairs_Å": {"Ba–B": 3.1, "V–V": 3.18, "Ba–V": 3.81}, "lowest_mixture_of_other_formulas": [{"formula": "VBO3", "space_group": "R-3c", "share_of_atoms": 0.625, "formation_energy_eV_per_atom": -2.639, "structure_is_from": "the Materials Project"}, {"formula": "BaB4O7", "space_group": "Pnma", "share_of_atoms": 0.225, "formation_energy_eV_per_atom": -2.893, "structure_is_from": "the Materials Project"}, {"formula": "Ba3V2O8", "space_group": "R-3m", "share_of_atoms": 0.081, "formation_energy_eV_per_atom": -3.077, "structure_is_from": "the Materials Project"}, {"formula": "Ba2V2O7", "space_group": "P-1", "share_of_atoms": 0.069, "formation_energy_eV_per_atom": -2.956, "structure_is_from": "the Materials Project"}], "energy_above_that_mixture_meV_per_atom": 73}, "structure": {"cell": {"a": 6.088, "b": 6.166, "c": 6.182, "alpha": 103.59, "beta": 103.27, "gamma": 102.89}, "sites": [["Ba", "1a", 0, 0, 0], ["V", "1a", 0.4389, 0.9916, 0.5547], ["V", "1a", 0.5517, 0.4365, 0.9904], ["V", "1a", 0.993, 0.5435, 0.441], ["B", "1a", 0.0569, 0.4976, 0.9378], ["B", "1a", 0.4976, 0.9328, 0.0586], ["B", "1a", 0.502, 0.4975, 0.5034], ["B", "1a", 0.9381, 0.0529, 0.4995], ["O", "1a", 0.0242, 0.6023, 0.7735], ["O", "1a", 0.0844, 0.9072, 0.4943], ["O", "1a", 0.245, 0.4036, 0.981], ["O", "1a", 0.3507, 0.631, 0.4954], ["O", "1a", 0.3988, 0.9736, 0.2324], ["O", "1a", 0.4966, 0.0788, 0.9132], ["O", "1a", 0.5077, 0.3578, 0.6549], ["O", "1a", 0.6003, 0.7582, 0.0157], ["O", "1a", 0.6462, 0.4931, 0.3574], ["O", "1a", 0.7666, 0.0142, 0.6031], ["O", "1a", 0.9029, 0.4786, 0.0734], ["O", "1a", 0.9744, 0.2255, 0.3981]], "relaxed_in": "r²SCAN+U (U = 1 eV on V)", "before_relaxation": {"source": "a calculated one from the Alexandria database", "space_group": "R32", "cell": {"a": 9.74, "c": 7.997}, "sites": [["Ba", "3a", 0, 0, 0], ["V", "9d", 0.5545, 0, 0], ["B", "3b", 0, 0, 0.5], ["B", "9e", 0.4421, 0, 0.5], ["O", "9e", 0.5876, 0, 0.5], ["O", "9e", 0.8558, 0, 0.5], ["O", "18f", 0.0256, 0.2215, 0.2074]]}}, "notes_on_the_results": {"notes": ["The crystal's relaxation began in space group R32 with 20 atoms in the primitive cell, and didn't keep that symmetry.", "Through its 11 O, Ba shares edges with 7 V and 5 B, and corners with 4 Ba, 2 V and 1 B. Through its 6 O, V1 shares edges with 3 Ba and 2 V, and corners with 6 B. Through their 6 O, V2 and V3 each share edges with 2 Ba and 2 V, and corners with 1 Ba and 6 B. Through its 3 O, B1 shares an edge with 1 Ba, and corners with 1 Ba and 4 V. Through their 3 O, B2 and B4 each share edges with 2 Ba, and corners with 4 V. Through its 3 O, B3 shares corners with 6 V.", "Occupations of the d shells' natural orbitals, out of 1 for each spin, with U = 1 eV on V: V2, majority 0.99, 0.34, 0.33, 0.28, 0.25 and minority 0.28, 0.25, 0.14, 0.13, 0.09; V3, majority 0.96, 0.95, 0.27, 0.21, 0.14 and minority 0.22, 0.19, 0.10, 0.07 × 2; V1, majority 0.97, 0.94, 0.27, 0.20, 0.14 and minority 0.22, 0.19, 0.10, 0.07 × 2.", "The electrons with a U may settle in several states, and this is the lowest that a search found in this cell. The orbitals with a U have less symmetry than the starting structure, and the atoms were free to follow.", "The band gap is indirect, from a point near k = (0.45, −0.39, 0) to the zone-boundary point k = (0.5, 0, 0). Both edges of the gap belong to the majority spin. The least direct gap within one spin lies at a point near k = (−0.48, 0.33, 0.01). Here k is in the reciprocal axes of the conventional cell."]}, "run_times": {"relaxation_and_ground_state": ["The learned potential PET-OMat, first guess at the structure, which DFT may not use (20 atoms): 11 s on 4 vCPUs (AMD EPYC).", "r²SCAN+U single point, 5 runs (20 atoms): from 15 s (162 k-points, light settings) to 34 s (54 k-points, spin-polarised) on 4 vCPUs (AMD EPYC), summing to 2.1 min.", "r²SCAN+U single point, 63 runs: from 13 s (40 atoms, 12 k-points, spin-polarised, light settings) to 4.7 min (40 atoms, 224 k-points, spin-polarised) on 16 vCPUs (AMD EPYC), summing to 53 min.", "r²SCAN+U search for the lowest filling of the orbitals, 4 runs (spin-polarised, light settings): from 76 s (40 atoms, 8 k-points) to 6.2 min (20 atoms, 18 k-points) on 4 vCPUs (AMD EPYC), summing to 14 min.", "r²SCAN+U relaxation, 16 runs (spin-polarised): from 26 s (20 atoms, 176 k-points, 2 steps) to 15 min (40 atoms, 100 k-points, 22 steps) on 16 vCPUs (AMD EPYC), summing to 57 min.", "r²SCAN+U single point with band energies, 2 runs (20 atoms, 210 k-points, spin-polarised): 50 s (bands at 52 k-points) and 98 s (bands at 367 k-points) on 16 vCPUs (AMD EPYC).", "Together these used 31 vCPU-hours."]}}